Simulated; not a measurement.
{"formula": "ZnSiP2", "space_group": "I-42d", "property": "relaxed structure and ground state", "method": {"name": "r²SCANh", "program": "dft", "in_general": "The crystal is relaxed with density functional theory in a plane-wave PAW code, using r²SCANh, a hybrid of r²SCAN with a tenth of exact exchange, with spin. DFT starts from a learned potential's guess (PET-MAD or PET-OMat) where that lies near the starting structure, and from the starting structure too where the guess goes far. A few collinear magnetic orders are tried wherever a moment survives, and the relaxation keeps the starting symmetry unless such an order lowers it. All this is at 0 K, for perfectly ordered crystals, without zero-point energy, spin–orbit coupling, a Hubbard U or long-range dispersion forces. Here r²SCAN relaxes each crystal first and searches its magnetic orders. r²SCANh then relaxes it again on a coarser k-mesh, and its energy is corrected to the usual mesh by the change that r²SCAN shows between the two. That leaves an error of about 2 meV per atom in an insulator, and up to 20 in a metal. Where both functionals give a crystal no moments and a gap of over 0.15 eV, and r²SCAN shows that the coarser mesh displaces its structure, that is corrected in the same way."}, "structure": {"cell": {"a": 5.378, "c": 10.449}, "sites": [["Zn", "4a", 0, 0, 0], ["Si", "4b", 0, 0, 0.5], ["P", "8d", 0.2679, 0.25, 0.125]], "relaxed_in": "r²SCANh", "starting_structure": "a calculated one from the Open Quantum Materials Database", "before_relaxation": {"space_group": "I-42d", "cell": {"a": 5.412, "c": 10.493}, "sites": [["Zn", "4a", 0, 0, 0], ["Si", "4b", 0, 0, 0.5], ["P", "8d", 0.2675, 0.25, 0.125]]}}, "values": {"volume_Å3_per_atom": 18.89, "density_g_per_cm3": 3.42, "formation_energy_eV_per_atom": -0.418, "band_gap_eV": 2.04, "least_direct_gap_eV": 2.04, "magnetic_order": "none"}, "notes_on_the_results": {"notes": ["Relaxed ZnSiP₂: space group I-42d, 8 atoms in the primitive cell, 18.89 Å³ per atom, 3.42 g/cm³", "Neighbours: Zn has 4 P at 2.36 Å [ZnP₄ tetrahedron]. Si has 4 P at 2.25 Å [SiP₄ tetrahedron]. P has 2 Si at 2.25 Å and 2 Zn at 2.36 Å. The shortest Zn–Zn distance is 3.75 Å, Zn–Si 3.75 Å and Si–Si 3.75 Å.", "Formation energy: −0.418 eV per atom, from hcp Zn (space group P6_3/mmc), Si (space group Fd-3m) and black P (space group Cmce; measured enthalpies start from red P or else from white P, which lies higher).", "Magnetism: no moments.", "r²SCAN had relaxed the crystal to 18.91 Å³ per atom.", "Band gap (r²SCANh): 2.04 eV, direct, at Γ. On this structure r²SCAN's gap is 1.55 eV, and direct."]}, "run_times": {"this_calculation": ["r²SCAN single point, 4 runs (8 atoms): from 2 s (32 k-points) to 19 s (75 k-points, spin-polarised) on 4 vCPUs, summing to 33 s.", "r²SCAN relaxation (8 atoms, 75 k-points, 4 steps): 10 s on 4 vCPUs (AMD EPYC).", "r²SCANh relaxation (8 atoms, 32 k-points, 4 steps): 28 s on 16 vCPUs (AMD EPYC).", "r²SCAN single point with band energies, 2 runs (8 atoms, 75 k-points): 4 s (bands at 11 k-points) and 7 s (bands at 61 k-points) on 4 vCPUs (AMD EPYC).", "r²SCANh single point with band energies (8 atoms, 75 k-points, bands at 2 k-points): 18 s on 16 vCPUs (AMD EPYC).", "Together these used 16 vCPU-minutes."]}}